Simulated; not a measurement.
{"formula": "Ru4IrGa5", "space_group": "P4/mmm", "property": "orbital make-up of the electronic states", "method": {"name": "r²SCAN, with Löwdin's projections of the states", "program": "our DFT code", "known_error": "In our tests on 61 crystals, our DFT code and VASP agreed within 0.05 eV on a centre and 1 point on a share nine times in ten, but another choice of orbitals often changes a share by 10 to 60% of itself, and typically moves a centre by 0.1 eV, or by 0.3 for an early metal's d and 0.7 for a metal's p."}, "notes": ["Our DFT code projects the states on free atoms' orbitals, made orthogonal by Löwdin's method, and our own script averages over energy, so counts and shares are approximate.", "A shell's centre is the mean energy of the middle 80% of its filled states, over all its element's atoms, and its marks are the means around their 10% and 90% points. Its count includes its share of the bonds, so a formally empty shell has one too.", "Energies are from the Fermi level, and states are counted down to −12 eV, or −17 for Ga 4s and Ga 4p. A shell may have gaps between its marks, so its centre is a mean and needn't be a level. Weight in a distant band can pull a mark far out, and the centre too.", "Densities of states are of both spins, and are converged to about 5%, except beside narrow peaks and in dips. Those at the Fermi level are averaged over about 0.1 eV, so beside a steep edge they take in its tail.", "The rest of the states lies in shells that aren't named, such as most elements' outer s, or in no orbital, as between the atoms. Most metals' empty p shells aren't projected on, so their neighbours' counts and shares take in part of that weight.", "These states are calculated without spin–orbit coupling, which would split Ir 5d."], "caution": "The crystal's structure or ground state is in some doubt; see the notes after the results.", "structure": {"cell": {"a": 3, "c": 15.034}, "sites": [["Ru", "2g", 0, 0, 0.2006], ["Ru", "2g", 0, 0, 0.4003], ["Ir", "1a", 0, 0, 0], ["Ga", "1d", 0.5, 0.5, 0.5], ["Ga", "2h", 0.5, 0.5, 0.1038], ["Ga", "2h", 0.5, 0.5, 0.3011]], "relaxed_in": "r²SCAN", "starting_structure": "a calculated one from the Alexandria database"}, "values": {"filled_shells": {"Ru 4d": {"electrons_per_atom": 7.5, "centre_eV": -2.08, "lower_mark_eV": -5.1, "upper_mark_eV": -0.4}, "Ir 5d": {"electrons_per_atom": 8.1, "centre_eV": -3.0, "lower_mark_eV": -5.9, "upper_mark_eV": -1.0}, "Ga 4s": {"electrons_per_atom": 0.9, "centre_eV": -7.65, "lower_mark_eV": -9.9, "upper_mark_eV": -4.9}, "Ga 4p": {"electrons_per_atom": 2.0, "centre_eV": -4.22, "lower_mark_eV": -8.3, "upper_mark_eV": -1.3}}, "states_at_the_fermi_level_per_eV_per_atom": 0.69, "mean_states_per_eV_per_atom_in_ranges_from_the_fermi_level": {"−1.5 to 0 eV": 1.05, "−0.3 to 0 eV": 0.83, "0 to 0.3 eV": 0.51, "0 to 1.5 eV": 0.27}, "shares_at_the_fermi_level_percent": {"Ru 4d": 82, "Ga 4p": 8, "Ir 5d": 5, "Ga 4s": 1, "the rest": 3}, "states_at_the_fermi_level_per_eV_per_atom_of_its_element": {"Ru 4d": 1.42, "Ir 5d": 0.34, "Ga 4s": 0.019, "Ga 4p": 0.12}}, "ground_state": {"method": "r²SCAN", "program": "our DFT code", "energy_above_hull_meV_per_atom": 14, "magnetic_order": "ferromagnetic", "kind_of_order_is_decided_in_this_method": false}, "notes_on_the_results": {"notes": ["Within 1.5 eV of the Fermi level the density of states, per eV and atom and averaged over about 0.1 eV, is highest (1.19) at −1.20 eV. It stays above half of that from −2.68 to +0.08 eV, which reaches beyond those 1.5 eV. Within 1.5 eV of the Fermi level it is lowest (0.17) at +1.00 eV.", "The remaining notes are on the crystal's structure and ground state.", "The magnetic order is undecided, since the lowest states are too close to rank with confidence. DFT often gives a metal weak moments that the real one lacks, so this one's may not be real.", "Spin–orbit coupling takes the ground state's largest spin moment from 0.18 to 0.09 μB."]}, "run_times": {"this_property": ["Our DFT code, r²SCAN single point with density of states (10 atoms, 432 k-points, 2,420-point k-mesh for the density of states, spin-polarised): 44 s on 16 vCPUs (AMD EPYC)."]}}